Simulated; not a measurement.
{"formula": "CoPdO2", "space_group": "R-3m", "property": "the elastic constants, and the bulk, shear and Young's moduli", "method": {"name": "small strains, starting from the crystal as relaxed in r²SCAN+rVV10", "program": "our DFT code", "run_in": "r²SCAN+rVV10", "as_run": ["Our DFT code strained the relaxed crystal, in r²SCAN+rVV10."], "in_general": "The cell is strained slightly along each independent direction, its atoms are relaxed, and the elastic constants are read from the stresses, in the ground state's own method and magnetic order. The moduli are Hill's means for a dense polycrystal at 0 K. They say how a perfect crystal gives at first, and nothing of when it yields or breaks. Our DFT code, VASP or ABINIT gives the forces and stresses, and our own scripts fit the constants to them. Outside our DFT code they also relax the atoms, and they correct VASP's stress for its cutoff."}, "notes": ["Our DFT code strained the relaxed crystal, in r²SCAN+rVV10."], "values": {"bulk_modulus_in_GPa": 237, "shear_modulus_in_GPa": 97, "Young's_modulus_in_GPa": 256}, "structure": {"cell": {"a": 2.814, "c": 17.72}, "sites": [["Co", "3a", 0, 0, 0], ["Pd", "3b", 0, 0, 0.5], ["O", "6c", 0, 0, 0.3875]], "relaxed_in": "r²SCAN+rVV10", "starting_structure": "a calculated one from the Materials Project"}, "notes_on_the_results": {"notes": ["Elastic constants in GPa (atoms relaxed under strains of about 2%, x along a and y in the plane of a and b): C₁₁ = 360, C₁₂ = 137, C₁₃ = 146, C₃₃ = 617, C₄₄ = 59.6, C₁₄ = −5.1.", "A polycrystal, by Hill's mean: bulk modulus 237 GPa, shear modulus 97.0 GPa, Young's modulus 256 GPa, Poisson's ratio 0.32."]}, "run_times": {"this_calculation": ["Our DFT code, r²SCAN+rVV10 relaxation in a fixed cell for the elastic constants, 4 runs (4 atoms, 26×26×26 k-mesh): from 74 s (3 steps) to 3.1 min (4 steps) on 16 vCPUs, summing to 9.5 min."]}}